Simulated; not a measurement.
{"formula": "YPt4Zn8", "space_group": "I4/mmm", "property": "orbital make-up of the electronic states", "method": {"name": "r²SCAN, with Löwdin's projections of the states", "program": "our DFT code", "known_error": "In our tests on 61 crystals, our DFT code and VASP agreed within 0.05 eV on a centre and 1 point on a share nine times in ten, but another choice of orbitals often changes a share by 10 to 60% of itself, and typically moves a centre by 0.1 eV, or by 0.3 for an early metal's d and 0.7 for a metal's p."}, "notes": ["Our DFT code projects the states on free atoms' orbitals, made orthogonal by Löwdin's method, and our own script averages over energy, so counts and shares are approximate.", "A shell's centre is the mean energy of the middle 80% of its filled states, over all its element's atoms, and its marks are the means around their 10% and 90% points. Its count includes its share of the bonds, so a formally empty shell has one too.", "In our tests against measurement (in arXiv:1505.05245 and arXiv:2007.11150), r²SCAN put the d states of Zn and Cd 1.6 to 3.2 eV too high.", "Energies are from the Fermi level, and states are counted down to −12 eV, or −17 for Y 4d and Zn 3d. A shell may have gaps between its marks, so its centre is a mean and needn't be a level. Weight in a distant band can pull a mark far out, and the centre too.", "Densities of states are of both spins, and are converged to about 5%, except beside narrow peaks and in dips. Those at the Fermi level are averaged over about 0.1 eV, so beside a steep edge they take in its tail.", "The d shell of Y is wide enough to take in part of the neighbours' states, so its weight in the filled states and at the Fermi level can be too high.", "These states are calculated without spin–orbit coupling, which would split Pt 5d."], "caution": "Some of these results are doubtful; see the notes after them.", "structure": {"cell": {"a": 8.673, "c": 5.453}, "sites": [["Y", "2a", 0, 0, 0], ["Pt", "8f", 0.25, 0.25, 0.25], ["Zn", "8i", 0.3484, 0, 0], ["Zn", "8j", 0.2833, 0.5, 0]], "relaxed_in": "r²SCAN", "starting_structure": "a calculated one from the Alexandria database"}, "values": {"filled_shells": {"Y 4d": {"electrons_per_atom": 2.5, "centre_eV": -2.72, "lower_mark_eV": -6.9, "upper_mark_eV": -0.2}, "Pt 5d": {"electrons_per_atom": 9.3, "centre_eV": -3.73, "lower_mark_eV": -6.2, "upper_mark_eV": -1.9}, "Zn 3d": {"electrons_per_atom": 10.0, "centre_eV": -7.54, "lower_mark_eV": -8.0, "upper_mark_eV": -6.8}}, "states_at_the_fermi_level_per_eV_per_atom": 0.37, "mean_states_per_eV_per_atom_in_ranges_from_the_fermi_level": {"−1.5 to 0 eV": 0.34, "−0.3 to 0 eV": 0.4, "0 to 0.3 eV": 0.35, "0 to 1.5 eV": 0.37}, "shares_at_the_fermi_level_percent": {"Y 4d": 25, "Pt 5d": 18, "Zn 3d": 2, "the rest": 56}, "states_at_the_fermi_level_per_eV_per_atom_of_its_element": {"Y 4d": 1.2, "Pt 5d": 0.21, "Zn 3d": 0.011}}, "ground_state": {"method": "r²SCAN", "program": "our DFT code", "energy_above_hull_meV_per_atom": 52, "magnetic_order": "none"}, "notes_on_the_results": {"notes": ["Within 1.5 eV of the Fermi level the density of states, per eV and atom and averaged over about 0.1 eV, is highest (0.42) at +0.85 eV. Within 1.5 eV of the Fermi level it is lowest (0.28) at −1.00 eV.", "The rest of the states lies in shells that aren't named, such as most elements' outer s, or in no orbital, as between the atoms. At the Fermi level it is so large that the named shells are a poor description. Most metals' empty p shells aren't projected on, so their neighbours' counts and shares take in part of that weight."]}, "run_times": {"this_property": ["Our DFT code, r²SCAN single point with density of states (13 atoms, 8×8×8 k-mesh, 14×14×14 k-mesh for the density of states): 58 s on 16 vCPUs (Intel Xeon)."]}}